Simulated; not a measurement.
{"formula": "CaZnFe(AsO4)2(O2)", "space_group": "P-1", "property": "Bader charges", "method": {"name": "r²SCAN+U (U = 2.5 eV on Fe), with Bader's analysis of the density", "program": "our DFT code", "known_error": "In our tests on over 100 crystals, our DFT code's and VASP's mean charges of an element differed by 0.01 e in the median, and by about 0.3 e at most, in perchlorates, where our DFT code's match a calculation with all the electrons."}, "notes": ["Sites are numbered by element in the order of the structure's list, and are given only where an element's atoms differ by 0.05 e or more.", "A Bader charge is not an oxidation state: in a salt it's usually smaller, and in an alloy it also counts how the atoms share the space.", "Our own script averages the atoms' charges, and gives any maximum of the density on a bond between two like atoms of a non-metal or metalloid to those atoms.", "The remaining notes are on the crystal's structure and ground state.", "In our tests on oxides, the gap in r²SCAN with a U missed measured ones by 0.5 eV on average, and was about as often too wide as too narrow.", "r²SCAN+U can choose the wrong magnetic order, or give one to a crystal that really has none."], "caution": "Some of these results are doubtful; see the notes after them.", "values": {"mean_charges_e": null}, "structure": {"cell": {"a": 5.202, "b": 5.258, "c": 7.41, "alpha": 73.66, "beta": 73.82, "gamma": 76.55}, "sites": [["Ca", "1a", 0, 0, 0], ["Zn", "1g", 0, 0.5, 0.5], ["Fe", "1f", 0.5, 0, 0.5], ["As", "2i", 0.4374, 0.4203, 0.7889], ["O", "2i", 0.0841, 0.0845, 0.4536], ["O", "2i", 0.2214, 0.665, 0.2491], ["O", "2i", 0.277, 0.2735, 1.0037], ["O", "2i", 0.3375, 0.3105, 0.6211], ["O", "2i", 0.3474, 0.7618, 0.7443]], "relaxed_in": "r²SCAN+U (U = 2.5 eV on Fe)", "starting_structure": "a calculated one from the Alexandria database"}, "ground_state": {"method": "r²SCAN+U", "program": "our DFT code", "energy_above_hull_meV_per_atom": 88, "magnetic_order": "antiferromagnetic"}, "notes_on_the_results": {"notes": ["A run for this analysis departs from the ground state's: a moment differs by 0.61 μB. So one of the two isn't converged, or they are in different states. For that reason its figures, which follow, don't count as the crystal's values.", "Bader charges, in e, as each element's mean: Ca +1.69, Zn +1.42, Fe +1.95, As +2.82 and O −1.07.", "Where an element's atoms differ, their charges by site are: O1 −0.36, O2 −1.24, O3 −1.23, O4 −1.27 and O5 −1.24.", "The atoms' regions have mean volumes, in Å³, of: Ca 12.7, Zn 9.1, Fe 8.1, As 7.5 and O 13.9."]}, "run_times": {"this_property": ["Our DFT code, r²SCAN+U single point with Bader charges (30 atoms, 135 k-points, spin-polarised): 82 s on 16 vCPUs (AMD EPYC)."]}}